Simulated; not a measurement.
{"formula": "BiScS2", "space_group": "P1", "property": "orbital make-up of the electronic states", "method": {"name": "r²SCAN+rVV10, with Löwdin's projections of the states", "program": "our DFT code", "known_error": "In our tests on 61 crystals, our DFT code and VASP agreed within 0.05 eV on a centre and 1 point on a share nine times in ten, but another choice of orbitals often changes a share by 10 to 60% of itself, and typically moves a centre by 0.1 eV, or by 0.3 for an early metal's d and 0.7 for a metal's p."}, "notes": ["Our DFT code projects the states on free atoms' orbitals, made orthogonal by Löwdin's method, and our own script averages over energy, so counts and shares are approximate.", "A shell's centre is the mean energy of the middle 80% of its filled states, over all its element's atoms, and its marks are the means around their 10% and 90% points. Its count includes its share of the bonds, so a formally empty shell has one too.", "Energies are from the valence-band top, and states are counted down to −17 eV. A shell may have gaps between its marks, so its centre is a mean and needn't be a level. Weight in a distant band can pull a mark far out, and the centre too.", "The shares of the highest filled and the lowest empty state are means over any states that are degenerate with them. Those within 0.3 eV can differ, since a flatter band nearby can outweigh that state.", "The rest of the states lies in shells that aren't named, such as most elements' outer s, or in no orbital, as between the atoms. Most metals' empty p shells aren't projected on, so their neighbours' counts and shares take in part of that weight.", "The d shell of Sc is wide enough to take in part of the neighbours' states, so its weight in the filled states can be too high.", "These states are calculated without spin–orbit coupling, which would split Bi 6p, and could mix or swap the make-up of the band edges.", "The remaining notes are on the crystal's structure and ground state.", "Without spin–orbit coupling, the gap in r²SCAN+rVV10 of a compound of Pb, Bi or Po can be far wider than the real one, as it is in PbTe and Bi₂Te₃.", "With spin–orbit coupling a gap in r²SCAN+rVV10 is usually too narrow, so it needn't be nearer the real one than the gap without."], "values": {"filled_shells": {"Bi 6s": {"electrons_per_atom": 1.9, "centre_eV": -10.96, "lower_mark_eV": -13.8, "upper_mark_eV": -6.2}, "Bi 6p": {"electrons_per_atom": 2.7, "centre_eV": null, "lower_mark_eV": null, "upper_mark_eV": -1.0}, "Sc 3d": {"electrons_per_atom": 1.6, "centre_eV": null, "lower_mark_eV": null, "upper_mark_eV": -2.2}, "S 3p": {"electrons_per_atom": 4.8, "centre_eV": -3.45, "lower_mark_eV": -5.1, "upper_mark_eV": -2.0}}, "shares_within_0.3_eV_of_the_valence_band_top_percent": {"Bi 6p": 84, "Sc 3d": 7, "S 3p": 6, "the rest": 3}, "shares_within_0.3_eV_of_the_conduction_band_bottom_percent": {"Bi 6p": 61, "Sc 3d": 27, "S 3p": 5, "Bi 6s": 2, "the rest": 6}, "shares_of_the_highest_filled_state_percent": {"Bi 6p": 84, "S 3p": 7, "Sc 3d": 6, "the rest": 3}, "shares_of_the_lowest_empty_state_percent": {"Bi 6p": 81, "Sc 3d": 7, "S 3p": 4, "Bi 6s": 4, "the rest": 4}}, "structure": {"cell": {"a": 3.888, "b": 6.368, "c": 8.165, "alpha": 93.1, "beta": 96.23, "gamma": 90.58}, "sites": [["Bi", "1a", 0, 0, 0], ["Bi", "1a", 0.4846, 0.6393, 0.0018], ["Sc", "1a", 0.1082, 0.4348, 0.4988], ["Sc", "1a", 0.6086, 0.9429, 0.505], ["S", "1a", 0.0673, 0.082, 0.3263], ["S", "1a", 0.1505, 0.7876, 0.6719], ["S", "1a", 0.5751, 0.594, 0.3259], ["S", "1a", 0.6464, 0.2917, 0.6642]], "relaxed_in": "r²SCAN+rVV10", "starting_structure": "a calculated one from the Alexandria database"}, "ground_state": {"method": "r²SCAN+rVV10", "program": "our DFT code", "energy_above_hull_meV_per_atom": 54, "magnetic_order": "none"}, "notes_on_the_results": {"notes": ["Part of Bi 6p lies far down, among the s bands, which pull its lower mark down to −8.8 eV, and can pull its centre too, which comes out at −3.19 eV, so neither is given as a value.", "Part of Sc 3d lies far down, among the s bands, which pull its lower mark down to −10.5 eV, and can pull its centre too, which comes out at −3.93 eV, so neither is given as a value."]}, "run_times": {"this_property": ["Our DFT code, r²SCAN+rVV10 single point with density of states (8 atoms, 160 k-points, 882-point k-mesh for the density of states): 75 s on 16 vCPUs (AMD EPYC)."]}}